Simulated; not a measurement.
{"film": "phosphosilicate glass with one P to eight Si", "gas": "H₂", "method": "Plane-wave PAW DFT in VASP 6.6.1, at Γ, in fixed periodic cells with one neutral molecule or atom of the gas. The learned potential PET-MAD-S 1.6, with D3, proposed the sites and paths, and chose the optimiser's steps. Any structure here was then relaxed on r²SCAN+rVV10's own forces, with a cutoff of 400 eV and VASP's standard PAW datasets for most non-metals. Those settings also gave the vibrations, and leave multiple bonds such as N₂'s about 1% too long. Energies are single points at those structures, with more accurate datasets and a cutoff of 600 eV, in r²SCAN+rVV10, rev-vdW-DF2, PBE0-D3(BJ) and r²SCAN. The last lacks long-range dispersion, and any of them may prefer another site or path than the first's. Spin is assumed to be absent. Energies have no zero-point or thermal term, unless they say so.", "cells": "The film is modelled by 5 periodic cells, with no surface, which were chosen from 12 for a low energy and a wide gap. Each was built from chosen groups, with no dangling bond, by Wooten, Winer and Weaire's bond switching on our own rough springs, at a chosen 2.2 g/cm³, so its chemistry is assumed, and a deposited film has more defects. The learned potential PET-MAD-S 1.6 then relaxed each, with or without a brief anneal, and kept whichever of 50 or more local disturbances lowered it, and r²SCAN+rVV10 relaxed it to zero stress. This case tried 5 of them, with their atoms relaxed again in VASP.", "check_against_measurements": "This case has no verdict of its own. r²SCAN+rVV10's medians, with zero-point energy, were compared with measurements by marks that were set beforehand. For He, Ne, H₂, O₂, Ar and N₂ in plain, melt-quenched amorphous SiO₂ they're 0.07 eV from silica glass's heats of solution on average, and five bind too strongly. That passes the mark of 0.1 eV, but is 64% of their mean size, so it shows little more than that they're small. SiO₂ of ordinary density that was built by bond switching does the same.", "known_errors": "These are in r²SCAN+rVV10, with percentages of the values' mean size. A case's cells scatter by 0.12 eV (33%) on average, as a standard deviation, so a median of five is itself rough. In cells of 22 films, nearly all of light elements, eight k-points, relaxing at the final settings, or single points in a second code (our DFT code) each moved the value by at most 0.006 eV (under 2%) on average, as did eight copies of the cell with one molecule, in the learned potential. A harder search from another seed found a site more than 0.05 eV lower in 1 of 30 cells, by 0.38 eV (57% of that one).", "film_alone": {"atoms_in_a_cell": {"Si": 32, "P": 4, "O": 74}, "density_g_per_cm3": 2.31, "median_gap_at_Γ_eV": {"r²SCAN+rVV10": 5.77, "rev-vdW-DF2": 5.05, "PBE0-D3(BJ)": 7.79, "r²SCAN": 5.9}}, "definitions": "A cell's energy of solution is that of moving one molecule or atom from the vacuum to the lowest site found in that cell, and is negative where it binds. The gas has to stay whole, with no new covalent bond, though it may bind to a metal's ion, and H₂O, NH₃, HF and H₂ to any cation. The potential relaxed it from dozens of starts in each cell, and r²SCAN+rVV10 from the lowest few of those. A real film also has rare sites that cells so small lack, which could hold the first of a gas more tightly. The gas's vibrations are harmonic, with the film held. One whose force constant is negative or under 0.05 eV/Å² is listed as soft, and is raised to that wherever it's used. The film's strain energy is that of its atoms as they stand, with the gas taken away, minus the relaxed film's. Two of the film's atoms count as bonded up to 0.33 Å beyond their covalent radii's sum, but not a metal to a metal, Si or Ge, nor two cations that only share an edge. A bond is listed as broken or made only if their distance also changes by more than 0.5 Å.", "cells_with_a_value": 5, "free_gas_in_r²SCAN+rVV10": {"bonds_Å": [0.742], "wavenumbers_per_cm": [4400]}, "median_energy_of_solution_eV": {"r²SCAN+rVV10": -0.13, "rev-vdW-DF2": -0.14, "PBE0-D3(BJ)": -0.15, "r²SCAN": -0.04}, "methods_with_dispersion_agree": {"on_the_sign": true, "spread_eV": 0.02, "as_a_percent_of_r²SCAN+rVV10's": 15}, "r²SCAN+rVV10's_median_with_the_gas's_zero-point_energy_eV": -0.07, "by_cell": {"cell 1": {"energy_above_the_free_gas_eV": {"r²SCAN+rVV10": -0.13, "rev-vdW-DF2": -0.12, "PBE0-D3(BJ)": -0.15, "r²SCAN": -0.03}, "r²SCAN+rVV10": {"zero-point_energy_above_the_free_gas's_eV": 0.06, "gas's_wavenumbers_per_cm": ["soft", 130, 200, 280, 310, 4360], "gas's_bonds_Å": [0.746], "nearest_contacts_Å": "H···O 2.60, H···O 2.69, H···O 2.74, H···O 2.85, H···O 2.88, H···O 3.04", "gas's_Bader_charge": 0.0, "from_its_centre_to_the_untouched_film's_nearest_atom_Å": 2.94, "film's_largest_move_Å": "O 0.04", "film's_strain_energy_eV": 0.0, "film's_bonds_changed": "none", "gas's_atoms_from_its_centre_Å": "H 0.09 0.17 -0.32; H -0.09 -0.17 0.32", "film's_atoms_within_4_Å_of_that_centre": "O 0.18 -1.18 2.70; O -2.20 -0.81 1.86; O 1.10 0.00 -2.86; O 0.90 2.87 -0.63; O 0.46 -2.31 -2.04; O -1.18 1.42 -2.59; O 0.77 2.44 2.00; Si 0.22 3.34 0.76; O -1.38 3.09 0.76; Si 1.70 -1.49 -2.64; O 3.48 -0.47 0.62; O -1.82 -2.98 -1.00; Si -1.35 -1.16 3.19; Si -0.27 -3.44 -1.20; Si 0.19 1.17 -3.46; O 2.97 -1.48 -1.65; O 0.46 -3.71 0.19; O -3.44 1.41 1.27; Si 2.13 1.95 2.71; Si -3.64 -0.14 1.64"}}, "cell 2": {"energy_above_the_free_gas_eV": {"r²SCAN+rVV10": -0.13, "rev-vdW-DF2": -0.14, "PBE0-D3(BJ)": -0.15, "r²SCAN": -0.04}, "r²SCAN+rVV10": {"zero-point_energy_above_the_free_gas's_eV": 0.06, "gas's_wavenumbers_per_cm": [120, 160, 230, 270, 280, 4350], "gas's_bonds_Å": [0.747], "nearest_contacts_Å": "H···O 2.70, H···O 2.84, H···O 2.98, H···O 3.02, H···O 3.04, H···O 3.05", "gas's_Bader_charge": 0.01, "from_its_centre_to_the_untouched_film's_nearest_atom_Å": 3.06, "film's_largest_move_Å": "O 0.01", "film's_strain_energy_eV": 0.0, "film's_bonds_changed": "none", "gas's_atoms_from_its_centre_Å": "H 0.37 -0.03 0.02; H -0.37 0.03 -0.02", "film's_atoms_within_4_Å_of_that_centre": "O -2.98 0.39 -0.61; O -2.23 -2.08 0.36; O 1.78 2.44 -0.87; O -0.79 2.81 -1.20; O -0.29 -2.83 -1.40; O 2.10 0.71 2.38; O 2.20 0.29 -2.39; O -0.41 1.24 3.03; Si -1.47 -3.30 -0.38; Si 1.10 1.82 3.05; Si 2.78 1.72 -1.91; Si 0.65 3.55 -1.15; Si -0.45 -2.41 -2.97; O -1.78 -1.49 -3.08; O 0.84 -1.60 -3.49"}}, "cell 3": {"energy_above_the_free_gas_eV": {"r²SCAN+rVV10": -0.14, "rev-vdW-DF2": -0.14, "PBE0-D3(BJ)": -0.15, "r²SCAN": -0.05}, "r²SCAN+rVV10": {"zero-point_energy_above_the_free_gas's_eV": 0.08, "gas's_wavenumbers_per_cm": [140, 180, 270, 320, 400, 4340], "gas's_bonds_Å": [0.747], "nearest_contacts_Å": "H···O 2.75, H···O 2.76, H···O 2.79, H···O 2.80, H···O 2.84, H···O 2.93", "gas's_Bader_charge": 0.01, "from_its_centre_to_the_untouched_film's_nearest_atom_Å": 2.94, "film's_largest_move_Å": "O 0.03", "film's_strain_energy_eV": 0.0, "film's_bonds_changed": "none", "gas's_atoms_from_its_centre_Å": "H 0.13 0.17 -0.31; H -0.13 -0.17 0.31", "film's_atoms_within_4_Å_of_that_centre": "O 0.89 2.82 -0.19; O 0.18 -2.87 0.73; O -1.52 2.48 -1.02; O -0.67 0.05 3.03; O 1.17 -0.15 -2.89; O -2.24 -1.91 1.07; O 2.70 1.30 1.09; O 1.05 -2.40 -1.83; Si 1.68 2.55 1.18; O 0.67 2.16 2.41; P 0.56 -1.47 -2.97; O -1.01 -1.45 -2.89; P -0.51 1.50 3.15; Si 0.88 -3.46 -0.61; O 2.28 -0.79 2.72; Si -0.33 3.56 -0.91; Si -1.27 -3.16 1.42; O -2.23 0.87 -2.96; O -1.73 2.33 2.60; O -3.42 0.44 1.82; Si -2.72 2.03 -1.97"}}, "cell 4": {"energy_above_the_free_gas_eV": {"r²SCAN+rVV10": -0.13, "rev-vdW-DF2": -0.12, "PBE0-D3(BJ)": -0.14, "r²SCAN": -0.04}, "r²SCAN+rVV10": {"zero-point_energy_above_the_free_gas's_eV": 0.07, "gas's_wavenumbers_per_cm": [130, 230, 250, 300, 330, 4360], "gas's_bonds_Å": [0.746], "nearest_contacts_Å": "H···O 2.61, H···O 2.78, H···O 2.81, H···O 2.83, H···O 2.86, H···O 2.99", "gas's_Bader_charge": 0.0, "from_its_centre_to_the_untouched_film's_nearest_atom_Å": 2.97, "film's_largest_move_Å": "O 0.04", "film's_strain_energy_eV": 0.0, "film's_bonds_changed": "none", "gas's_atoms_from_its_centre_Å": "H -0.31 0.21 -0.02; H 0.31 -0.21 0.02", "film's_atoms_within_4_Å_of_that_centre": "O -2.09 2.05 -0.53; O 0.77 -2.01 -2.12; O 2.98 0.54 -0.21; O -0.38 0.80 2.91; O 0.95 -2.92 0.37; O 1.93 1.27 2.07; O -3.10 -0.32 -0.31; O 0.01 2.82 1.43; P 0.56 1.95 2.46; O 0.44 -1.69 2.80; Si 0.29 -3.14 -1.11; O -1.31 -2.96 -0.95; Si 0.33 -3.03 1.86; Si 3.11 1.60 0.98; Si -0.55 -0.68 3.59; O 2.53 -0.17 -2.71; Si -3.48 1.24 -0.48; O -1.25 -3.35 1.65; Si 3.64 0.06 -1.58"}}, "cell 5": {"energy_above_the_free_gas_eV": {"r²SCAN+rVV10": -0.14, "rev-vdW-DF2": -0.17, "PBE0-D3(BJ)": -0.16, "r²SCAN": -0.05}, "r²SCAN+rVV10": {"zero-point_energy_above_the_free_gas's_eV": 0.05, "gas's_wavenumbers_per_cm": [120, 130, 180, 210, 250, 4350], "gas's_bonds_Å": [0.747], "nearest_contacts_Å": "H···O 2.79, H···O 3.08, H···O 3.11, H···O 3.12, H···O 3.13, H···O 3.28", "gas's_Bader_charge": 0.0, "from_its_centre_to_the_untouched_film's_nearest_atom_Å": 3.02, "film's_largest_move_Å": "O 0.17", "film's_strain_energy_eV": 0.0, "film's_bonds_changed": "none", "gas's_atoms_from_its_centre_Å": "H -0.27 0.22 0.13; H 0.27 -0.22 -0.13", "film's_atoms_within_4_Å_of_that_centre": "O 0.78 -2.41 -1.79; O 0.53 2.33 -2.03; O -1.68 -2.07 1.69; O 2.62 0.98 1.47; O -2.08 1.97 -1.71; O -0.76 -0.49 3.29; O 0.95 3.02 1.36; O -1.52 -1.63 -2.80; Si 2.41 2.48 0.95; O -2.63 -2.38 -0.58; P 2.10 2.20 -2.09; Si -0.91 2.25 -2.79; P -0.82 -2.03 2.98; O 2.63 0.90 -2.46; O 2.54 2.63 -0.65; Si -0.01 -2.04 -3.15; O 3.01 -1.59 1.99; Si 2.95 -0.11 2.62; O 0.48 -2.70 2.91"}}}, "run_times": ["r²SCAN+rVV10 relaxation and vibrations of the free gas, in VASP (2 atoms): 198 s on 16 vCPUs (AMD EPYC).", "single points in r²SCAN+rVV10, then rev-vdW-DF2, then r²SCAN, then PBE0-D3(BJ), in VASP, 16 runs (2 to 112 atoms): 162 to 1,659 s each on 16 vCPUs (AMD EPYC, Intel Xeon).", "r²SCAN+rVV10 relaxation of the film alone, in VASP, 7 runs (110 atoms): 235 to 413 s each on 16 vCPUs (AMD EPYC, Intel Xeon).", "the search for sites and paths with the learned potential PET-MAD-S 1.6, 5 runs (112 atoms): 1,402 to 6,647 s each on 16 vCPUs (AMD EPYC, Intel Xeon).", "r²SCAN+rVV10 relaxation of the gas at a site, in VASP, 20 runs (112 atoms): 133 to 763 s each on 16 vCPUs (AMD EPYC, Intel Xeon).", "r²SCAN+rVV10 search for the saddle at a top, in VASP, 23 runs (112 atoms): 267 to 1,376 s each on 16 vCPUs (AMD EPYC, Intel Xeon).", "r²SCAN+rVV10 relaxations from both sides of the highest top, in VASP, 5 runs (112 atoms): 1,105 to 2,167 s each on 16 vCPUs (AMD EPYC, Intel Xeon).", "single points in r²SCAN+rVV10, in VASP, 10 runs (110 atoms): 201 to 392 s each on 16 vCPUs (AMD EPYC, Intel Xeon).", "r²SCAN+rVV10 vibrations of the gas in the held film, in VASP, 10 runs (112 atoms): 468 to 757 s each on 16 vCPUs (AMD EPYC, Intel Xeon)."]}